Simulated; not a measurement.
{"formula": "CaAgZnGe2", "space_group": "I-4m2", "property": "optical response and colour of a metal", "method": {"name": "r²SCAN", "program": "dft", "known_error": "In our tests on 21 metals, its reflectance near 633 nm missed the measured one by 4 percentage points in the median, but by 19 to 28 in copper, TiN and AuAl₂, and in an earlier test by 38 in VN."}, "notes": ["The spectrum is that of independent particles, without local fields or spin–orbit coupling. The free electrons' damping isn't calculated, but taken as 0.1 eV. The transitions between bands are smeared by 0.1 eV, and their lifetimes, which would smooth peaks and dips, are left out.", "A reflectance is a flat surface's at normal incidence, and the colour is that of its mirror reflection in daylight. They and ε are means over polarisations. The film is free-standing and has that mean ε, and the sunlight is AM1.5G. The sphere is far smaller than the wavelength, and a value for a range is a mean over photon energy. The dip is the lowest clear local minimum from 390 to 750 nm, and its place is only rough.", "r²SCAN puts the filled d bands of Ag too high, so any transitions from them begin too low, in a true metal by some tenths of an eV.", "The lowest plasmon is taken as the first energy at which ε₁ rises through zero with an ε₂ under 2, or under 5 if that zero is sharp. The strongest peak of energy loss can lie far higher. Over 8 eV ε₁ often grazes zero, so the plasmon can be many eV wide, and another zero could have counted. Its energy hasn't been tested against measurement."], "values": {"unscreened_plasma_energy_of_free_electrons_eV": 4.78, "least_unscreened_plasma_energy_over_polarisations_eV": 4.38, "polarisation_of_plasmon_and_onset": "across c", "lowest_plasmon_eV": 14.08, "interband_onset_eV": null, "reflectance_percent": {"450 nm": 51, "550 nm": 44, "633 nm": 43, "650 nm": 43}, "permittivity_at_633_nm": {"ε1": 0.31, "ε2": 17}, "dip_in_reflectance": {"wavelength_nm": 600, "reflectance_percent": 43}, "interband_ε2": {"0.5 eV": 8.9, "0.75 eV": 8.9, "1 eV": 9.0, "1.25 eV": 13, "1.5 eV": 24, "2 eV": 16, "3 eV": 16, "5 eV": 7.1}, "colour_CIELAB": {"L*": 72, "a*": 1, "b*": -6, "C*": 6}, "sunlight_absorbed_by_an_opaque_piece_percent": 49, "daylight_through_a_10_nm_film_percent": 32, "width_of_hyperbolic_range_eV": 0.17, "absorption_of_a_small_sphere_in_water_um2_per_um3": {"400 to 700 nm": 11, "700 to 1350 nm": 9.0}, "mean_interband_ε2_from_800_to_2500_nm": 12}, "structure": {"cell": {"a": 4.257, "c": 10.893}, "sites": [["Ca", "2a", 0, 0, 0], ["Ag", "2c", 0, 0.5, 0.25], ["Zn", "2d", 0, 0.5, 0.75], ["Ge", "4e", 0, 0, 0.3881]], "relaxed_in": "r²SCAN", "starting_structure": "a calculated one from the Alexandria database"}, "ground_state": {"method": "r²SCAN", "program": "dft", "energy_above_hull_meV_per_atom": 7, "magnetic_order": "none"}, "notes_on_the_results": {"notes": ["The free electrons' plasma energy is 4.78 eV (5.0 across c and 4.4 along c). The plasmon is given for light polarised across c, where the crystal conducts best. That polarisation's ε₁ first rises through zero at 1.32 eV, but with an ε₂ of 7.7 that is too damped to count as a plasmon. The lowest zero that is sharp, or has little loss, is the plasmon at 14.08 eV.", "Up to 8 eV, the mean ε₂ of the transitions between bands has local peaks of 24 at 1.6 eV and 17 at 2.9 eV. For light polarised across c, the ε₂ of the transitions between bands is already over 1 at 0.3 eV, the lowest energy that is looked at, so no onset is given. A clear window, in which it stays under 1 just above the plasmon, is looked for only where the plasmon lies under 5 eV.", "At 633 nm, by axis, ε is 5.5 + 7.5i across c and −10 + 36i along c. Depending on the polarisation, it reflects 31% across c and 68% along c, a contrast of 37 points.", "Between 0.5 and 5 eV, a small sphere of it in water absorbs with its most prominent peak at 1.24 eV, where its cross-section for each volume is 12 μm² per μm³ and ε is −2.3 + 7.6i for the polarisation that absorbs most. By 5 eV that cross-section has risen further, to 76. The sphere's plasmon needs ε₁ near −3.5 and a small ε₂.", "From 0.89 eV to 1.06 eV the crystal is hyperbolic: ε₁ is negative for one polarisation and positive for another, and in both larger in size than ε₂. The loss matters least at 0.97 eV, where ε is −13 + 9.9i across c and 19 + 14i along c. Its lower end is set by the positive ε₁, and just beyond it ε is 13 + 13i along c. Its upper end is set by the negative ε₁, and just beyond it ε is −8.4 + 8.6i across c."]}, "run_times": {"this_property": ["r²SCAN single point with independent-particle optics (5 atoms, 576 k-points, 70 bands, k·p interpolation between the k-points): 42 s on 4 vCPUs (AMD EPYC)."]}}